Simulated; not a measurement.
{"step": "SiH2Cl2* → SiHCl2* + H*", "covered_by": "Ir*, 30 in the cell, or 19.1 a nm²", "face": "IrSi(011)", "about": "Part of a network of reactions for the thermal atomic layer deposition of IrSi on itself. The slab was cut from the crystal at rev-vdW-DF2's lattice (a = 5.556, b = 3.295, c = 6.265 Å), and is 7.4 Å thick, with its lowest 50% of atoms held and Si outermost. In rev-vdW-DF2 it had the lowest surface energy, by only 1 to 3%, of 38 endings of 9 low-index faces that aren't polar, each in its smallest cell, at chemical potentials midway between those of the film's equilibria with its two neighbouring solids. In rev-vdW-DF2's tests of this slab with Cl, CO and an adatom, a finer k-mesh than the energies' moved an energy of adsorption by up to 0.03 eV (1.6%), and more held layers by 0.07 eV (4.1%), where the percentages are of those energies' mean size.", "method": "Plane-wave PAW DFT in our DFT code. rev-vdW-DF2 made the structures and vibrations, from starts that learned potentials proposed, and r²SCAN+rVV10, optB88-vdW and RPBE are single points on those structures. optB88-vdW is close kin to rev-vdW-DF2, so their agreement shows little. RPBE has no dispersion, so it binds large fragments too weakly, to the slab and to each other. A star marks what is adsorbed. Energies are electronic, with no zero-point energy unless they say so. PET-MAD ran with D3 dispersion. The slab is Ir48Si48, with its lowest 48 atoms held, in a cell of 1.57 nm² by 27.5 Å, with a dipole correction. Its k-mesh is 2×2 shifted for structures and 2×2 shifted for energies, which are extrapolated from a Gaussian smearing of 0.2 eV. Each energy had a search for lower electronic states. rev-vdW-DF2's also tested for a magnet, and the other methods have spin only where it found one. In a bond or a structure the slab's atoms are marked (s) and the layer's (l), and z is from the slab's highest atom under the layer alone. Atoms count as bonded within 1.22 times the sum of their covalent radii plus 0.1 Å, and hollows of different stacking aren't told apart. Wavenumbers are with the slab held still, so by the reduced mass the stretch of a bond to one of its atoms is too low, by up to about half where that atom is much the lighter. The layer is held still too, so the stretch of a heavy atom's bond to one of its light atoms can be several times too low. The layer serves as the surface. Its atoms stay near their places in the lowest arrangement found in which all touch the slab, and none of the slab's moves by over about 1.8 Å. Each energy is taken against that layer alone. Whatever the equation names is added to the whole layer. Whether such a layer would form, or last at a process's temperature, isn't tested here. Each reactant and product is at its lowest found, in a cell of its own with the whole layer. But SiH2Cl2* was sought by landing the free molecule, so a lower form may lie behind a barrier. A path may pass through such a form, and the values still count from the given one.", "the_layer_alone_in_rev-vdW-DF2": {"copies_by_their_bonds": {"Ir to 1 Si": 10, "Ir to 1 Ir and 2 Si": 6, "no bond to the slab": 4, "Ir to 1 Ir": 2, "Ir to 1 Ir and 1 Si": 2, "Ir to 2 Ir and 1 Si": 2, "Ir to 4 Ir and 2 Si": 2, "Ir to 4 Ir and 3 Si": 2}, "contacts_of_bonding_length_between_copies": {"Ir–Ir": 92}}, "search": "The learned potential PET-MAD began 18 scans and 40 guesses with the bonds half made, and refined the lowest. DFT tried 3 of its lowest paths, and a lower one may exist. Moves between sites are taken to be faster than the step.", "known_errors": ["Against 15 barriers of small molecules on Ru, Rh, Ir and NiAl, derived from measurements (three are those of functionals that match molecular beams, one of them RPBE), the mean absolute error was 0.41 eV (46% of the mean size) in rev-vdW-DF2, 0.50 (55%) in r²SCAN+rVV10, 0.35 (39%) in optB88-vdW and 0.16 (18%) in RPBE. On average rev-vdW-DF2 put the 7 from the gas 0.56 eV (77%) too low, the 5 splittings on the surface 0.29 eV (31%) too low and the 3 recombinations 0.28 eV (22%) too high. In rev-vdW-DF2, 29 differences between them of over 0.2 eV (0.87 on average) were 58% off, and 86% had the right sign. So rev-vdW-DF2 missed our pass mark (0.2 eV and 25%, with differences under 50% off and 85% right in sign). RPBE met it. Trends between faces are barely tested. No measured case had a halogen, a precursor or a large ligand, or was on Mo or a silicide.", "That check is of clean faces. Among spectators only two values were checked, water's binding among O on Ru and CO's barrier to burning among O on Rh (with 0.44 of a layer, against the measured 0.5), and the mean absolute error was 0.18 eV (20% of the mean size) in rev-vdW-DF2, 0.33 (37%) in r²SCAN+rVV10, 0.18 (21%) in optB88-vdW and 0.27 (30%) in RPBE. These are too few for a pass.", "A lower arrangement may exist. A fragment that is no step's reactant has seldom had such a start.", "Of 161 random states and tops on covered faces, a search twice as long from another seed found one lower by over 0.1 eV for 29 (18%), by 1.12 eV at most, and only a higher one for 25. It found one for 1 of the 2 that had none.", "In 14 random cases with no spin in the narrower cells, VASP's r²SCAN+rVV10 gave the saddles' heights over their two ends within 0.008 eV of this program's on average (1.0% of their mean size), and 0.04 eV at worst."], "outcome": "The top is a saddle that was converged on DFT's forces, with a negative curvature along its mode. DFT relaxations from its two sides gave the structures before and after it. Those could stop at 0.05 eV/Å, so either may be a shelf and no true minimum. The saddle's mode hardly changes the reacting Si–H distance, so it's mainly another motion, such as a turn, a slide or an approach to the slab.", "top_above_the_reactants_eV": {"covered": {"rev-vdW-DF2": 0.1, "r²SCAN+rVV10": 0.07, "optB88-vdW": 0.09, "RPBE": 0.21, "range": "0.14 eV, 119% of their mean size (0.03 eV without RPBE)"}}, "top_above_the_free_molecule_eV": {"covered": {"rev-vdW-DF2": -0.64, "r²SCAN+rVV10": -0.82, "optB88-vdW": -0.67, "RPBE": 0.36, "range": "1.18 eV, 190% of their mean size (0.18 eV without RPBE)", "signs": "differ, but only by RPBE's"}, "clean": {"rev-vdW-DF2": -0.41, "r²SCAN+rVV10": -0.51, "optB88-vdW": -0.39, "RPBE": 0.37}}, "top_above_the_products_eV": {"covered": {"rev-vdW-DF2": 2.08, "r²SCAN+rVV10": 2.19, "optB88-vdW": 2.1, "RPBE": 2.04, "range": "0.15 eV, 7% of their mean size (0.11 eV without RPBE)"}}, "reaction_energy_eV": {"covered": {"rev-vdW-DF2": -1.98, "r²SCAN+rVV10": -2.12, "optB88-vdW": -2.02, "RPBE": -1.83, "range": "0.29 eV, 15% of their mean size (0.14 eV without RPBE)", "signs": "agree"}}, "rise_of_the_top_from_the_clean_face_eV": {"rev-vdW-DF2": -0.24, "r²SCAN+rVV10": -0.31, "optB88-vdW": -0.28, "RPBE": -0.02, "range": "0.29 eV, 136% of their mean size (0.07 eV without RPBE)", "signs": "too near zero to tell"}, "rates": {"about": "By transition-state theory, at kT/h over the highest in free energy of the top and the two sides, with no tunnelling, diffusion or count of equivalent paths. Where two fragments meet, a constant is per site, and is to be multiplied by both coverages. The adsorbate's atoms vibrate harmonically on a rigid slab, with imaginary modes and those under 50 cm⁻¹ raised to that, which understates the entropy of what is loosely bound. They leave out the layer's own vibrations and the entropy of its arrangements.", "°C": [200, 300, 400], "forward": {"rev-vdW-DF2_zero_point_change_to_the_top_eV": -0.03, "rev-vdW-DF2_prefactor_over_the_top_at_300_°C_per_s": "1.1e+12", "log10_rate_constant_per_s": {"rev-vdW-DF2": [11.3, 11.5, 11.6], "r²SCAN+rVV10": [11.6, 11.7, 11.8], "optB88-vdW": [11.4, 11.5, 11.6], "RPBE": [10.1, 10.4, 10.7], "range": [1.5, 1.3, 1.1], "range_without_RPBE": [0.3, 0.2, 0.2]}}, "backward": {"rev-vdW-DF2_zero_point_change_to_the_top_eV": 0.01, "rev-vdW-DF2_prefactor_over_the_top_at_300_°C_per_s": "2.7e+12", "log10_rate_constant_per_s": {"rev-vdW-DF2": [-9.7, -5.9, -3.2], "r²SCAN+rVV10": [-10.9, -6.9, -4.0], "optB88-vdW": [-10.0, -6.1, -3.4], "RPBE": [-9.3, -5.6, -2.9], "range": [1.6, 1.3, 1.1], "range_without_RPBE": [1.2, 1.0, 0.8]}}, "from_the_gas": {"about": "Of an ideal gas that is trapped at every collision, and then either leaves or takes this step, on 15 sites a nm².", "collisions_per_site_and_s_at_10_Pa": [8000.0, 7300.0, 6700.0], "log10_chance_per_collision": {"rev-vdW-DF2": [0.0, 0.0, -0.1], "r²SCAN+rVV10": [0.0, 0.0, 0.0], "optB88-vdW": [0.0, 0.0, -0.1], "RPBE": [-8.2, -7.4, -6.8], "range": [8.2, 7.4, 6.8], "range_without_RPBE": [0.0, 0.0, 0.1]}}}, "in_rev-vdW-DF2": {"apart": {"SiH2Cl2*": "Cl to 1 Ir", "SiHCl2*": "Cl to 1 Ir (×2); Si to 1 Ir", "H*": "H to 1 Ir"}, "along_the_path": {"before": {"eV_against_the_top_on_the_structures_mesh": -0.02, "parting_Si2–H3_Å": 1.49, "bonded": "Cl to 1 Ir"}, "top": {"eV_against_the_top_on_the_structures_mesh": 0.0, "parting_Si2–H3_Å": 1.54, "bonded": "Cl to 1 Ir"}, "after": {"eV_against_the_top_on_the_structures_mesh": -1.34, "parting_Si2–H3_Å": 2.75, "bonded": "Cl to 1 Ir (×2); Si to 3 Ir; H to 2 Ir"}}, "at_the_top": {"bonds_to_the_slab_Å": {"Cl5–Ir(l)": [2.54]}, "own_bonds_Å": {"Cl1–Si2": 2.06, "Si2–H3": 1.54, "Si2–H4": 1.49, "Si2–Cl5": 2.1}, "bader_charge_e": 0.09, "bader_charges_e": {"Cl1": -0.71, "Si2": 2.63, "H3": -0.57, "H4": -0.61, "Cl5": -0.65}, "work_function_eV": {"the_layer_alone": 5.57, "with_it": 4.99}, "wavenumbers_cm-1": "32i 43 57 83 99 138 174 441 517 575 618 760 922 1738 2176", "structure_Å": "Cl1 0.00 0.00 4.79; Si2 -1.98 -0.52 5.07; H3 -2.45 -1.55 4.02; H4 -2.11 -0.99 6.47; Cl5 -3.20 1.19 4.98; Ir(l) -3.15 1.73 2.50"}}, "notes": ["SiH2Cl2* is taken as it lands from the gas, with no full bond from its Si to the slab. A form with one may be much lower, and may be the one in which it lands on another face.", "In RPBE the reactant lies above the free molecule at this structure, so barriers and rates from that state mean little there."], "doubts": ["Some of these results are doubtful; see the notes after them."], "notes_on_the_results": {"doubts": ["SiH2Cl2* moves distant atoms of the slab or the layer by up to 0.41 Å, so its energy may include a change of the face itself.", "On PET-MAD 74 of 112 starts of SiH2Cl2* broke up, so it may split as it lands. Its state is only the lowest that stayed whole.", "In rev-vdW-DF2 2 of 6 starts of SiHCl2* didn't stay as they were. The lowest of those became SiCl2* + H*, 0.12 eV below the given state, which may be short-lived."]}, "run_times": ["a search for a fragment's layers with the learned potential PET-MAD (132 atoms): 4,849 s on 16 vCPUs (AMD EPYC).", "anneals by molecular dynamics, and relaxations with a learned potential, and not DFT (126 atoms): 136 s on one shared H100.", "relaxations with a learned potential, and not DFT (126 atoms): 2 s on one shared H100.", "rev-vdW-DF2 relaxation of a slab in our DFT code, 4 runs (126 atoms): 438 to 928 s each on 16 vCPUs (AMD EPYC, Intel Xeon).", "rev-vdW-DF2 single point on a slab in our DFT code, with a search for lower electronic states, 4 runs (126 to 131 atoms): 56 to 1,202 s each on 16 vCPUs (AMD EPYC, Intel Xeon).", "a search for a fragment's poses with the learned potential PET-MAD (131 atoms): 860 s on 16 vCPUs (AMD EPYC).", "a search for a step's saddles with the learned potential PET-MAD (131 atoms): 1,520 s on 16 vCPUs (AMD EPYC).", "rev-vdW-DF2 search for a saddle and its ends in our DFT code, with the learned potential PET-MAD choosing the steps (131 atoms): 4,143 s on 16 vCPUs (AMD EPYC).", "r²SCAN+rVV10 single point on a slab in our DFT code, with a search for lower electronic states, 2 runs (126 to 131 atoms): 240 to 523 s each on 16 vCPUs (AMD EPYC, Intel Xeon).", "optB88-vdW single point on a slab in our DFT code, with a search for lower electronic states, 2 runs (126 to 131 atoms): 52 to 132 s each on 16 vCPUs (AMD EPYC, Intel Xeon).", "RPBE single point on a slab in our DFT code, with a search for lower electronic states, 2 runs (126 to 131 atoms): 44 to 150 s each on 16 vCPUs (AMD EPYC, Intel Xeon).", "rev-vdW-DF2 force constants of an adsorbate by finite differences in our DFT code (131 atoms): 1,226 s on 16 vCPUs (AMD EPYC)."]}